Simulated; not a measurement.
{"formula": "LaOs2", "space_group": "P6_3/mmc", "property": "relaxed structure and ground state", "method": {"name": "rev-vdW-DF2", "program": "VASP 6.6.1", "in_general": "The crystal is relaxed with density functional theory in VASP, a plane-wave PAW code, using rev-vdW-DF2, a nonlocal van der Waals functional, with spin. DFT starts from a learned potential's guess (PET-MAD or PET-OMat) where that lies near the starting structure, and from the starting structure too where the guess goes far. A few collinear magnetic orders are tried wherever a moment survives, and the relaxation keeps the starting symmetry unless such an order lowers it. All this is at 0 K, for perfectly ordered crystals, without zero-point energy, spin–orbit coupling or a Hubbard U. VASP gives the energies, forces and stresses, and our own optimiser moves the atoms and the cell, with the stress corrected for the finite cutoff."}, "structure": {"cell": {"a": 5.351, "c": 9.231}, "sites": [["La", "4f", "1/3", "2/3", 0.0648], ["Os", "2a", 0, 0, 0], ["Os", "6h", 0.8308, 0.6616, 0.25]], "relaxed_in": "rev-vdW-DF2", "starting_structure": "a calculated one from the Materials Project", "before_relaxation": {"space_group": "P6_3/mmc", "cell": {"a": 5.346, "c": 9.327}, "sites": [["La", "4f", "1/3", "2/3", 0.0651], ["Os", "2a", 0, 0, 0], ["Os", "6h", 0.8308, 0.6616, 0.25]]}}, "values": {"volume_Å3_per_atom": 19.07, "density_g_per_cm3": 15.07, "formation_energy_eV_per_atom": -0.072, "band_gap_eV": 0.0, "magnetic_order": "none"}, "notes_on_the_results": {"notes": ["Relaxed LaOs₂: space group P6_3/mmc, 12 atoms in the primitive cell, 19.07 Å³ per atom, 15.07 g/cm³", "Neighbours: La has 12 Os (3 at 3.15, 6 at 3.18 and 3 at 3.28 Å) and 4 La (3 at 3.31 and 1 at 3.42 Å). Os1 has 6 Os at 2.79 Å and 6 La at 3.15 Å [icosahedron]. Os2 has 6 Os (2 at 2.63, 2 at 2.72 and 2 at 2.79 Å) and 6 La (4 at 3.18 and 2 at 3.28 Å) [icosahedron].", "Formation energy: −0.072 eV per atom, from double hcp La (space group P6_3/mmc) and hcp Os (space group P6_3/mmc).", "Magnetism: no moments. No lower state came from starting with parallel or opposed spins.", "Band gap (rev-vdW-DF2): none, so it is a metal. The density of states at the Fermi level, averaged over about 0.1 eV, is 1.10 per eV per atom."]}, "run_times": {"this_calculation": ["VASP, rev-vdW-DF2 single point, 10 runs (12 atoms): from 85 s (32 k-points, spin-polarised, light settings) to 4.7 min (144 k-points, spin-polarised, light settings) on 16 vCPUs, summing to 26 min.", "The learned potential PET-OMat, finite-difference Hessian to precondition DFT's relaxation (12 atoms): 10 s on 4 vCPUs (AMD EPYC).", "VASP, rev-vdW-DF2 relaxation (12 atoms, 144 k-points, 6 steps): 8.6 min on 16 vCPUs (Intel Xeon).", "VASP, rev-vdW-DF2 single point with band energies (12 atoms, 320 k-points, bands at 64 k-points): 5.3 min on 16 vCPUs (AMD EPYC).", "Together these used 11 vCPU-hours."]}}